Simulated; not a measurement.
{"formula": "Tl2ZrTe3", "space_group": "P2_1/m", "property": "Bader charges", "method": {"name": "r²SCAN+rVV10, with Bader's analysis of the density", "program": "our DFT code", "known_error": "In our tests on over 100 crystals, our DFT code's and VASP's mean charges of an element differed by 0.01 e in the median, and by about 0.3 e at most, in perchlorates, where our DFT code's match a calculation with all the electrons."}, "notes": ["Sites are numbered by element in the order of the structure's list, and are given only where an element's atoms differ by 0.05 e or more.", "A Bader charge is not an oxidation state: in a salt it's usually smaller, and in an alloy it also counts how the atoms share the space.", "Our own script averages the atoms' charges, and gives any maximum of the density on a bond between two like atoms of a non-metal or metalloid to those atoms.", "The values leave out spin–orbit coupling.", "The remaining notes are on the crystal's structure and ground state.", "The ground state's two gaps alone don't show whether spin–orbit coupling has inverted the bands."], "caution": "The crystal's structure or ground state is in some doubt; see the notes after the results.", "structure": {"cell": {"a": 8.409, "b": 4.187, "c": 11.319, "beta": 95.59}, "sites": [["Tl", "2e", 0.0688, 0.25, 0.1531], ["Tl", "2e", 0.7464, 0.25, 0.5008], ["Zr", "2e", 0.4069, 0.25, 0.8302], ["Te", "2e", 0.1152, 0.25, 0.6864], ["Te", "2e", 0.4393, 0.25, 0.2982], ["Te", "2e", 0.6994, 0.25, 0.0116]], "relaxed_in": "r²SCAN+rVV10", "starting_structure": "a calculated one, made by putting other elements into a structure from the Materials Project or the Crystallography Open Database and relaxing it with the learned potential PET-OMat"}, "values": {"mean_charges_e": {"Tl": 0.47, "Zr": 1.78, "Te": -0.91}, "charges_of_unlike_sites_e": {"Te1": -0.82, "Te2": -0.92, "Te3": -0.98}, "mean_basin_volumes_Å3": {"Tl": 31.4, "Zr": 15.7, "Te": 40.0}}, "ground_state": {"method": "r²SCAN+rVV10", "program": "our DFT code", "energy_above_hull_meV_per_atom": 0, "magnetic_order": "none"}, "notes_on_the_results": {"notes": ["The remaining notes are on the crystal's structure and ground state.", "In r²SCAN+rVV10, a gap as narrow as this crystal's is often half the real one, or less."]}, "run_times": {"this_property": ["Our DFT code, r²SCAN+rVV10 single point with Bader charges (12 atoms, 100 k-points): 18 s on 16 vCPUs (Intel Xeon)."]}}